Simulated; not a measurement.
{"formula": "CsYHgSe3", "space_group": "Cmcm", "property": "infrared spectrum", "method": {"name": "r²SCAN+rVV10, from the harmonic vibrations at Γ and the Born charges, with the response to a field in r²SCAN", "program": "dft", "known_error": "In our tests of r²SCAN on 200 measured infrared and Raman lines of 41 crystals, half of the frequencies were within 1.6% and nine in ten within 7%, soft ones worst, but no intensity was compared with a measurement."}, "notes": ["By symmetry, the optical modes are 5Ag + 4B1g + B2g + 5B3g, seen in Raman spectra alone; 6B1u + 6B2u + 4B3u, seen in infrared spectra alone; and 2Au, seen in neither.", "Only a few kinds of bond are examined in naming a mode's motion, so it may also stretch others.", "The lines are at their harmonic, transverse frequencies. Stability away from Γ wasn't calculated. Intensities are areas, averaged over directions and for a mole of the formula as it's written. A relative one has the largest as 100, and is null where symmetry forbids the line. Brackets give the direction of the field that is absorbed. Only the main shares of the kinetic energy are given.", "The values leave out spin–orbit coupling.", "The remaining notes are on the crystal's structure and ground state.", "The gap in r²SCAN+rVV10 is typically 20 to 30% too narrow, by our tests."], "caution": "Some of these results are doubtful; see the notes after them.", "values": {"infrared_active_lines": 16, "strongest_line_cm-1": 135, "its_intensity_km_per_mol": 505, "total_intensity_km_per_mol": 1151, "highest_polar_longitudinal_frequency_cm-1": 216, "lines": [{"frequency_cm-1": 34, "symmetry": "Ag", "relative_intensity": null, "raman_active": true, "kinetic_energy": "Hg 67%, Cs 17%, Se 16%"}, {"frequency_cm-1": 34, "symmetry": "B1g", "relative_intensity": null, "raman_active": true, "kinetic_energy": "Hg 66%, Cs 25%"}, {"frequency_cm-1": 42, "symmetry": "B1u (∥ c)", "relative_intensity": 0, "raman_active": false, "kinetic_energy": "Cs 46%, Se 30%, Y 18%"}, {"frequency_cm-1": 45, "symmetry": "B3u (∥ a)", "relative_intensity": 2, "raman_active": false, "kinetic_energy": "Hg 56%, Se 28%"}, {"frequency_cm-1": 49, "symmetry": "B3g", "relative_intensity": null, "raman_active": true, "kinetic_energy": "Cs 83%"}, {"frequency_cm-1": 49, "symmetry": "B2u (∥ b)", "relative_intensity": 2, "raman_active": false, "kinetic_energy": "Hg 44%, Se 33%, Y 22%"}, {"frequency_cm-1": 50, "symmetry": "Au", "relative_intensity": null, "raman_active": false, "kinetic_energy": "Se 63%, Y 37%"}, {"frequency_cm-1": 51, "symmetry": "B1g", "relative_intensity": null, "raman_active": true, "kinetic_energy": "Cs 73%, Hg 25%"}, {"frequency_cm-1": 54, "symmetry": "B3u (∥ a)", "relative_intensity": 1, "raman_active": false, "kinetic_energy": "Cs 77%"}, {"frequency_cm-1": 59, "symmetry": "B1u (∥ c)", "relative_intensity": 2, "raman_active": false, "kinetic_energy": "Se 44%, Cs 34%, Y 20%"}, {"frequency_cm-1": 62, "symmetry": "B3g", "relative_intensity": null, "raman_active": true, "kinetic_energy": "Hg 57%, Se 27%, Cs 16%"}, {"frequency_cm-1": 70, "symmetry": "Ag", "relative_intensity": null, "raman_active": true, "kinetic_energy": "Cs 82%"}, {"frequency_cm-1": 76, "symmetry": "B2u (∥ b)", "relative_intensity": 7, "raman_active": false, "kinetic_energy": "Cs 79%"}, {"frequency_cm-1": 82, "symmetry": "B1u (∥ c)", "relative_intensity": 0, "raman_active": false, "kinetic_energy": "Y 35%, Hg 33%, Se 32%"}, {"frequency_cm-1": 111, "symmetry": "B1g", "relative_intensity": null, "raman_active": true, "kinetic_energy": "Se 98%"}, {"frequency_cm-1": 112, "symmetry": "B2g", "relative_intensity": null, "raman_active": true, "kinetic_energy": "Se 100%"}, {"frequency_cm-1": 119, "symmetry": "B2u (∥ b)", "relative_intensity": 0, "raman_active": false, "kinetic_energy": "Y 48%, Se 47%"}, {"frequency_cm-1": 128, "symmetry": "B3g", "relative_intensity": null, "raman_active": true, "kinetic_energy": "Se 96%"}, {"frequency_cm-1": 134, "symmetry": "B3u (∥ a)", "relative_intensity": 88, "raman_active": false, "kinetic_energy": "Se 49%, Y 47%"}, {"frequency_cm-1": 135, "symmetry": "Au", "relative_intensity": null, "raman_active": false, "kinetic_energy": "Y 63%, Se 37%"}, {"frequency_cm-1": 135, "symmetry": "B1u (∥ c)", "relative_intensity": 100, "raman_active": false, "kinetic_energy": "Se 48%, Y 45%"}, {"frequency_cm-1": 138, "symmetry": "B1g", "relative_intensity": null, "raman_active": true, "kinetic_energy": "Se 91%", "motion": "stretches Hg–Se"}, {"frequency_cm-1": 140, "symmetry": "B3u (∥ a)", "relative_intensity": 4, "raman_active": false, "kinetic_energy": "Se 76%, Y 17%", "motion": "stretches Hg–Se"}, {"frequency_cm-1": 142, "symmetry": "Ag", "relative_intensity": null, "raman_active": true, "kinetic_energy": "Se 99%"}, {"frequency_cm-1": 145, "symmetry": "Ag", "relative_intensity": null, "raman_active": true, "kinetic_energy": "Se 83%, Hg 17%", "motion": "stretches Hg–Se"}, {"frequency_cm-1": 163, "symmetry": "B1u (∥ c)", "relative_intensity": 0, "raman_active": false, "kinetic_energy": "Se 51%, Y 46%"}, {"frequency_cm-1": 163, "symmetry": "B3g", "relative_intensity": null, "raman_active": true, "kinetic_energy": "Se 99%"}, {"frequency_cm-1": 167, "symmetry": "B2u (∥ b)", "relative_intensity": 0, "raman_active": false, "kinetic_energy": "Se 85%", "motion": "stretches Hg–Se"}, {"frequency_cm-1": 181, "symmetry": "Ag", "relative_intensity": null, "raman_active": true, "kinetic_energy": "Se 98%", "motion": "stretches Hg–Se"}, {"frequency_cm-1": 184, "symmetry": "B2u (∥ b)", "relative_intensity": 4, "raman_active": false, "kinetic_energy": "Y 61%, Se 37%"}, {"frequency_cm-1": 196, "symmetry": "B3g", "relative_intensity": null, "raman_active": true, "kinetic_energy": "Se 75%, Hg 25%", "motion": "stretches Hg–Se"}, {"frequency_cm-1": 202, "symmetry": "B2u (∥ b)", "relative_intensity": 16, "raman_active": false, "kinetic_energy": "Se 52%, Y 40%"}, {"frequency_cm-1": 207, "symmetry": "B1u (∥ c)", "relative_intensity": 0, "raman_active": false, "kinetic_energy": "Se 58%, Y 23%, Hg 19%", "motion": "stretches Hg–Se"}]}, "structure": {"cell": {"a": 4.237, "b": 15.836, "c": 11.044}, "sites": [["Cs", "4c", 0, 0.2563, 0.25], ["Y", "4a", 0, 0, 0], ["Hg", "4c", 0, 0.549, 0.25], ["Se", "4c", 0, 0.9401, 0.25], ["Se", "8f", 0, 0.3777, 0.5401]], "relaxed_in": "r²SCAN+rVV10", "starting_structure": "a measured one from the Crystallography Open Database"}, "ground_state": {"method": "r²SCAN+rVV10", "program": "dft", "energy_above_hull_meV_per_atom": 0, "magnetic_order": "none"}, "notes_on_the_results": {"notes": ["The second strongest line, at 134 cm⁻¹, is 88% as strong as the strongest, so a small error could make them change places.", "The Born charges, as means over directions and each element's atoms, are 1.43 for Cs, 3.52 for Y, 1.71 for Hg and −2.22 for Se. A line's dipole needn't follow from the mean Born charges, since their principal values run from 1.09 to 1.91 for Cs, from 1.56 to 4.62 for Y, from 0.99 to 2.11 for Hg and from −3.30 to −1.33 for Se."]}, "run_times": {"this_property": ["r²SCAN+rVV10 finite-difference Γ-point phonons with their ground state (12 atoms, 40 k-points): 59 s on 16 vCPUs (AMD EPYC).", "r²SCAN DFPT permittivity and Born charges with their ground state (12 atoms, 40 k-points, further k-points of its own for the field's response): 2.2 min on 16 vCPUs (Intel Xeon).", "Together these used 51 vCPU-minutes."]}}